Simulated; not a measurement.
{"formula": "TiTaMn2Ir2Al2", "space_group": "P-4m2", "property": "magnetic ground state among collinear orders", "method": {"name": "r²SCAN", "program": "dft", "known_error": "On metals of V to Ni other than oxides and halides in our tests, it told rightly whether a magnet has a net moment or is an antiferromagnet in 82 of 96, made strong magnets' net moments 14% too large on average, and gave moments to 13 of 22 that have no magnetic order. Its competing phases and elements may have used one too. Put on one zero, their energies agreed within 0.13 meV per atom in nine of ten, but about one magnetic run in fifty ended in another state."}, "notes": ["The moments are spins alone, and a site's is that within a sphere whose radius is about 0.4 of its atom's shortest bond.", "The values with spin–orbit coupling rest on a further run, with no atom moved and the spins started along c. All the others leave it out.", "In our tests r²SCAN made most magnetic metals' net moments too large, a few by over half. A weak moment can be several times too large, and even a large one may not be real."], "caution": "Some of these results are doubtful; see the notes after them.", "structure": {"cell": {"a": 4.285, "c": 6.013}, "sites": [["Ti", "1a", 0, 0, 0], ["Ta", "1c", 0.5, 0.5, 0.5], ["Mn", "2g", 0, 0.5, 0.2481], ["Ir", "2g", 0, 0.5, 0.7537], ["Al", "1b", 0.5, 0.5, 0], ["Al", "1d", 0, 0, 0.5]], "relaxed_in": "r²SCAN", "starting_structure": "a calculated one from the Open Quantum Materials Database"}, "values": {"magnetic_order": "ferromagnetic", "kind_of_order_is_decided_in_this_method": true, "net_moment_μB_per_formula_unit": 1.0, "magnetisation_T": 0.11, "site_moments_μB": {"Ti": [-0.04, -0.18], "Ta": -0.09, "Mn": [1.37, -0.14]}, "spin_polarisation_at_fermi_level_percent": -96, "whole_band_gap_of_the_insulating_spin_eV": 0.52, "with_spin_orbit": {"sizes_of_spin_moments_μB": {"Ti": {"from": 0.04, "to": 0.18}, "Mn": {"from": 0.14, "to": 1.37}}, "net_spin_moment_μB_per_formula_unit": 1.0}, "without_it_on_the_same_k_points": {"sizes_of_spin_moments_μB": {"Ti": {"from": 0.04, "to": 0.18}, "Mn": {"from": 0.14, "to": 1.37}}, "net_spin_moment_μB_per_formula_unit": 1.0}}, "ground_state": {"method": "r²SCAN", "program": "dft", "energy_above_hull_meV_per_atom": 21}, "notes_on_the_results": {"notes": ["By their coarse meshes of k-points, the list's energies can be several meV off.", "The polarisation is averaged over about 0.1 eV, and is negative since it favours the minority spin.", "This is the lowest state found from 16 collinear starts. The list's distances and energies, per magnetic atom, are from rougher runs with fewer k-points, on the structure relaxed from parallel spins. With the two compared states relaxed and with the full k-points, the best other state lies 27 meV per magnetic atom higher. The list leaves out further states, from +34 up. The atoms that count as magnetic here are half of the Mn.", "In its magnetic order, a distortion shifts atoms by up to 0.05 Å, which is averaged out in the structure that is given.", "It is a half-metal, with its gap in the majority spin."]}}